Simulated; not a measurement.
{"formula": "CaAu3Al3", "space_group": "P2_1/m", "property": "optical response and colour of a metal", "method": {"name": "r²SCAN", "program": "dft", "known_error": "In our tests on 21 metals, its reflectance near 633 nm missed the measured one by 4 percentage points in the median, but by 19 to 28 in copper, TiN and AuAl₂, and in an earlier test by 38 in VN."}, "notes": ["The spectrum is that of independent particles, without local fields or spin–orbit coupling. The free electrons' damping isn't calculated, but taken as 0.1 eV. The transitions between bands are smeared by 0.1 eV, and their lifetimes, which would smooth peaks and dips, are left out.", "A reflectance is a flat surface's at normal incidence, and the colour is that of its mirror reflection in daylight. They and ε are means over polarisations. The film is free-standing and has that mean ε, and the sunlight is AM1.5G. The sphere is far smaller than the wavelength, and a value for a range is a mean over photon energy.", "r²SCAN puts the filled d bands of Au too high, so any transitions from them begin too low, in a true metal by some tenths of an eV.", "The lowest plasmon is taken as the first energy at which ε₁ rises through zero with an ε₂ under 2, or under 5 if that zero is sharp. The strongest peak of energy loss can lie far higher. Over 8 eV ε₁ often grazes zero, so the plasmon can be many eV wide, and another zero could have counted. Its energy hasn't been tested against measurement."], "values": {"unscreened_plasma_energy_of_free_electrons_eV": 4.21, "least_unscreened_plasma_energy_over_polarisations_eV": 3.68, "polarisation_of_plasmon_and_onset": "in the direction in which the crystal conducts best", "lowest_plasmon_eV": 12.57, "interband_onset_eV": null, "reflectance_percent": {"450 nm": 57, "550 nm": 62, "633 nm": 67, "650 nm": 68}, "permittivity_at_633_nm": {"ε1": -12, "ε2": 15}, "interband_ε2": {"0.5 eV": 110, "0.75 eV": 78, "1 eV": 51, "1.25 eV": 37, "1.5 eV": 24, "2 eV": 14, "3 eV": 10, "5 eV": 5.0}, "plasmonic_quality_−ε1/ε2_at_633_nm": 0.81, "colour_CIELAB": {"L*": 83, "a*": 1, "b*": 6, "C*": 6}, "sunlight_absorbed_by_an_opaque_piece_percent": 31, "daylight_through_a_10_nm_film_percent": 30, "width_of_hyperbolic_range_eV": 0.0, "absorption_of_a_small_sphere_in_water_um2_per_um3": {"400 to 700 nm": 20, "700 to 1350 nm": 3.8}, "mean_interband_ε2_from_800_to_2500_nm": 56}, "structure": {"cell": {"a": 7.844, "b": 4.55, "c": 8.515, "beta": 117.88}, "sites": [["Ca", "2e", 0.08, 0.25, 0.3524], ["Au", "2e", 0.2768, 0.25, 0.7691], ["Au", "2e", 0.6226, 0.25, 0.379], ["Au", "2e", 0.8759, 0.25, 0.9208], ["Al", "2e", 0.2661, 0.25, 0.0714], ["Al", "2e", 0.5524, 0.25, 0.6421], ["Al", "2e", 0.6287, 0.25, 0.0671]], "relaxed_in": "r²SCAN", "starting_structure": "a calculated one from the Alexandria database"}, "ground_state": {"method": "r²SCAN", "program": "dft", "energy_above_hull_meV_per_atom": 73, "magnetic_order": "none"}, "notes_on_the_results": {"notes": ["The free electrons' plasma energy is 4.21 eV (4.9 along b, 4.0 at 12° from c and 3.7 at 15° from a). The plasmon is given for light polarised in the direction in which the crystal conducts best. With the transitions between bands, the lowest plasmon lies at 12.57 eV, where that polarisation's ε₁ rises through zero and ε₂, with the free electrons' part, is 1.2.", "For light polarised in the direction in which the crystal conducts best, the ε₂ of the transitions between bands is already over 1 at 0.3 eV, the lowest energy that is looked at, so no onset is given. A clear window, in which it stays under 1 just above the plasmon, is looked for only where the plasmon lies under 5 eV.", "At 633 nm, by axis, ε is −17 + 15i at 17° from c, −14 + 16i along b and −5.0 + 13i at 45° from a. Depending on the polarisation, the reflectance runs from 56 to 75%, a contrast of 19 points.", "The absorption of a small sphere of it in water has no strong, clear peak between 0.5 and 5 eV, but rises to 97 μm² per μm³ by 5 eV. The sphere's plasmon needs ε₁ near −3.5 and a small ε₂.", "From 2.56 eV to 3.13 eV, ε₁ is negative for one polarisation and positive for another. But to count as hyperbolic it has to be larger in size than ε₂ in both, and no such range is 0.05 eV wide. Within that stretch it comes nearest at 2.92 eV, where ε is −6.0 + 7.9i at 5° from c and 2.2 + 12i nearly perpendicular to the bc plane."]}, "run_times": {"this_property": ["r²SCAN single point with independent-particle optics (14 atoms, 240 k-points, 120-point k-mesh for the optics, 166 bands, k·p interpolation between the k-points): 64 s on 16 vCPUs (Intel Xeon)."]}}